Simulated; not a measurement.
{"property": "capture of carriers at a defect's level", "host": "Hf₀.₅Zr₀.₅O₂ in hafnia's polar orthorhombic form, with Hf and Zr in alternate (001) planes", "formula": "HfZrO4", "space_group": "Pc", "defect": "W on a site of Hf next to an interstitial O", "symbol": "W_Hf–O_i", "level": "(+2/+1)", "method": "Every value is calculated by DFT, and not measured, in our plane-wave PAW DFT code. Each is under its method's name: the screened hybrid HSE06; DD-r²SCAN, which is r²SCAN with a share of 1/ε∞ = 0.205 of unscreened exact exchange; the middle-range hybrid HISS; or plain r²SCAN, whose gap is too narrow. The cell has 144 sites, on r²SCAN's lattice, with one mean-value k-point and smooth cutoffs centred on 510 eV (HSE06 and HISS) and 540 eV (DD-r²SCAN and r²SCAN). Each charge's start came from a search of many sites, shapes and spins in r²SCAN and HSE06, on an earlier build. HSE06 relaxed those starts. To find two states that a downhill path joins, one charge's structure is then given the other charge and relaxed. Each method relaxed both states at those spins, and followed each along the line through the minima, with closed shells kept unpolarised. Lower electronic states were searched for at both minima's structures, and not at the other points. The points take a looser SCF tolerance than the default, which moved a test's energy by under 0.2 meV. Where the carrier leaves its orbital on the defect, the difference of the two curves is extended as a straight line. Levels have Kumagai and Oba's correction (Phys. Rev. B 89, 195205), and count from that method's own band edges. The ions beyond the cell are added, as a second vibration that a point charge displaces, to the relaxation energies, Huang–Rhys factors, light, barriers and cross-sections. Cross-sections follow Alkauskas, Yan and Van de Walle (Phys. Rev. B 90, 075202), on each method's anharmonic curves. All take HSE06's electron–phonon coupling with the bands within 26 meV of the edge, uncorrected for the cell's charge, and a point charge's Sommerfeld factor at HSE06's harmonic mean mass. That analysis is by our own code. There is no spin–orbit coupling, dispersion term, vibrational entropy or narrowing of the gap by vibrations.", "lab_check": {"result": "This kind missed most of the marks that were set before it was compared with measurements. Only its levels passed. The figures are HSE06's, mostly for Si, Ge and GaN, and no gate oxide or silicon nitride was checked.", "levels": "Passed in HSE06 and DD-r²SCAN, and missed in the other two. 55 of 57 were found, and missed by 0.13 eV on average (10% of the gap), and by up to 0.67. DD-r²SCAN's missed by 0.13, HISS's by 0.18 and r²SCAN's by 0.28. Differences within a host missed by 0.14 eV, which is 90% of their mean size, though those over 0.2 eV had the right sign in 93% of pairs. The only three in oxides (Ga₂O₃ and ZnO) were all about 0.4 eV too shallow (34 to 71% of their depth). HSE06's gaps of GaN and AlN are 8% too narrow, and the other hybrids' 5 to 16% too wide. Oxides' gaps may be further off.", "relaxation_energies": "Missed. 20 were too large by 0.17 eV on average (53% of the measured mean), as an offset and not a factor, and the other hybrids' were larger still. In GaN about 0.07 eV of that comes from how the measured ones are defined. Changes within a host were good to 28%, and those over 0.1 eV had the right sign in 96% of pairs. Ten phonon energies were 37% too low, largely as they leave out the ions beyond the cell.", "light": "Missed. All 16 energies were too low, by 0.45 eV on average (17%; DD-r²SCAN's missed by 12% and HISS's by 11%) and by up to 1.3 in ZnO, though changes over 0.2 eV within a host all had the right sign. Ten widths in GaN were within 11% on average, but their order was unreliable.", "cross_sections": "Missed badly. 30 of 44 got a value. The 16 that release under three times their relaxation energy were off by a median factor of 10, and by up to 10⁵. The other 14 were off by a median factor of about 6,000, and by up to 10¹⁰ or more, nearly all too low, as were all 7 at attractive centres.", "barriers": "Missed. The cross-sections' own had a value for only 11, which missed by 0.02 eV on average, or as much as their size. Of the 16 classical barriers on the curves, 8 were under 0.1 eV, and the rest were 0.12 to 2.3 eV. So a high barrier or a small cross-section here doesn't show that the real capture is slow."}, "known_error": "A random sample, of 69 levels of 25 defects, was repeated in HSE06 in a cell about twice as large, at one k-point. In gaps over 2 eV the levels moved by 0.3% of the gap on average, the relaxation energies by 1.5% of their mean and the barriers by 5% of theirs. In narrower gaps those were 1.3%, 7% and 27%, the last mostly in a few cases. Cross-sections typically moved under twofold, but at worst by over 10⁵ (in Ge). By the later, fuller set of those repeats, about one in nine distances between the minima, and one in seven Huang–Rhys factors, moved by 10% or more. Searching 26 crossings in all coordinates changed their barriers by about 20% of their mean, and lowered 5 by over 0.1 eV. In a small cell, VASP's HSE06 repeated 172 sums of the two relaxation energies to 0.3% of their mean in the wider gaps, and to 0.5% in the narrower. In one more it ended in another electronic state, and was 55% higher. A barrier that rests on an extended curve is rough. Searching 61 defects again, with three times the random moves, found a lower state at 7 of their 183 stable charges (4%).", "definitions": "Q is the mass-weighted distance along the straight line from the higher charge's minimum (x = 0) to the lower's (x = 1). A charge's relaxation energy is its energy at the other's structure above its own minimum. Its phonon energy is from the cell's curvature along Q about that minimum, and its Huang–Rhys factor counts the phonons in its relaxation. A barrier on the curves is the least classical energy at which the two states meet, with the carrier at its band's edge. Tunnelling or a crossing off the line can make a real activation energy far lower, and a repulsive centre's field adds to it. Marcus's is (released − λ)²/4λ, for the mean relaxation energy λ, where the two are within twofold. A capture is inverted if it releases more than the final charge's relaxation energy. Light's energies are vertical ones, between the level and that band's edge. They're given where they lie in the gap and both charges keep the carrier on the defect, and don't show that it glows. A width is at half height, for a Gaussian. It takes one vibration along the line for all those in the cell, and so is narrower than they would give wherever soft and stiff ones both take part. A cross-section is for direct capture by many phonons alone, into one final structure, and is the coefficient over √(3kT/m), with the density-of-states mass. It leaves out capture through excited or hydrogen-like states, other vibrations, Auger capture and light, so a real one can be far larger. The carrier is taken to be in its band, though many oxides trap holes by themselves. A host's atom between the sites, with an empty site beside it, has sometimes just swung aside by about 1 Å, with its bonds whole. A small v is a vacancy.", "notes_with_values_in_HSE06_unless_they_name_another_method": ["In this host HSE06 traps a hole with no defect, about 0.35 eV from its band's edge. So a defect binds one only by as much as its level is deeper than that.", "Some of these results are doubtful; see the notes after them."], "band_gap_eV": {"HSE06": 5.62, "DD-r²SCAN": 6.33, "HISS": 6.49, "r²SCAN": 4.47}, "level_above_valence_band_eV": {"HSE06": 2.11, "DD-r²SCAN": 2.3, "HISS": 2.71, "r²SCAN": 1.07}, "distance_between_the_minima_u½Å": {"HSE06": 4.06, "DD-r²SCAN": 4.04, "HISS": 4.03, "r²SCAN": 4.22}, "longest_move_of_an_atom_Å": {"HSE06": 0.45, "DD-r²SCAN": 0.44, "HISS": 0.45, "r²SCAN": 0.45}, "part_of_each_relaxation_energy_from_ions_beyond_the_cell_eV": 0.29, "states": [{"charge": 2, "net_spin_μB": 0, "structure_in_HSE06": "One W lies 0.35 Å from a 7-fold site of Hf, with 7 O at 1.90 to 2.08 Å. One O lies 0.92 Å from a 3-fold site of O, with 1 O at 1.41 Å, 1 W at 2.08 Å and 2 Zr at 2.26 to 2.70 Å. Those two atoms are 2.08 Å apart. Of the host's other atoms, these have drawn apart: Zr–O from 2.16 to 2.99 Å.", "relaxation_energy_eV": {"HSE06": 2.68, "DD-r²SCAN": 2.73, "HISS": 3.27, "r²SCAN": 1.82}, "phonon_energy_meV": {"HSE06": 49, "DD-r²SCAN": 50, "HISS": 55, "r²SCAN": 42}, "Huang_Rhys_factor": {"HSE06": 52.0, "DD-r²SCAN": 52.0, "HISS": 58.0, "r²SCAN": 40.0}}, {"charge": 1, "net_spin_μB": 1, "structure_in_HSE06": "One O lies between the sites, with 1 W at 1.95 Å, 4 O at 1.97 to 2.52 Å and 2 Zr at 2.31 to 2.53 Å. One W lies 0.31 Å from a 7-fold site of Hf, with 7 O at 1.91 to 2.10 Å. Those two atoms are 1.95 Å apart. Of the host's other atoms, these have drawn together: Zr–O from 3.45 to 2.47 Å. Of the host's other atoms, these have drawn apart: Zr–O from 2.16 to 3.04 Å.", "relaxation_energy_eV": {"HSE06": 1.62, "DD-r²SCAN": 1.73, "HISS": 1.44, "r²SCAN": 1.93}, "phonon_energy_meV": {"HSE06": 39, "DD-r²SCAN": 39, "HISS": 40, "r²SCAN": 35}, "Huang_Rhys_factor": {"HSE06": 38.0, "DD-r²SCAN": 41.0, "HISS": 32.0, "r²SCAN": 50.0}}], "electron_capture": {"reaction": "W_Hf–O_i(+2) + e⁻ → W_Hf–O_i(+1)", "centre": "attractive", "energy_released_eV": {"HSE06": 3.51, "DD-r²SCAN": 4.03, "HISS": 3.78, "r²SCAN": 3.39}, "barrier_rests_on_an_extended_curve_in": "HSE06, DD-r²SCAN, HISS and r²SCAN", "barrier_on_the_curves_eV": {"HSE06": "0.0 to 0.2, by where the extension begins", "DD-r²SCAN": "0.0 to 0.4, by where the extension begins", "HISS": "0.0 to 0.1, by where the extension begins", "r²SCAN": "0.0 to 0.7, by where the extension begins"}, "Marcus's_barrier_eV": {"HSE06": 0.21, "DD-r²SCAN": 0.36, "r²SCAN": 0.3}, "emitted_light_eV": {"HSE06": 1.88, "DD-r²SCAN": 2.3, "HISS": 2.34, "r²SCAN": 1.46}, "no_cross_section": "No usable electron–phonon coupling was obtained."}, "hole_capture": {"reaction": "W_Hf–O_i(+1) + h⁺ → W_Hf–O_i(+2)", "centre": "repulsive", "energy_released_eV": {"HSE06": 2.11, "DD-r²SCAN": 2.3, "HISS": 2.71, "r²SCAN": 1.07}, "barrier_on_the_curves_eV": {"HSE06": 0.07, "DD-r²SCAN": 0.04, "HISS": 0.05}, "Marcus's_barrier_eV": {"HSE06": 0.0, "DD-r²SCAN": 0.0, "r²SCAN": 0.09}, "absorbed_light_that_frees_the_carrier_eV": {"HSE06": 3.74, "DD-r²SCAN": 4.03, "HISS": 4.15, "r²SCAN": 3.01}, "no_cross_section": "No usable electron–phonon coupling was obtained."}, "agreement_between_methods": {"the_level_lies": {"in the gap's lower half": "HSE06, DD-r²SCAN, HISS and r²SCAN"}, "the_electron's_capture_is": {"inverted": "HSE06, DD-r²SCAN, HISS and r²SCAN"}, "the_hole's_capture_is": {"not inverted": "HSE06, DD-r²SCAN, HISS and r²SCAN"}, "range_of_λ_among_the_hybrids_as_percent_of_its_mean": 9}, "atoms_in_HSE06": {"orbital_that_takes_the_carrier": "By Löwdin's projections at x = 0.5 and one k-point, which can make like atoms differ, it has 44% on O1 (mostly p) and 38% on O2 (mostly p), and 1% on the half of the atoms that is furthest from the defect.", "bonds_and_near_distances_that_change_most_Å_from_+2_to_+1": ["O1–O2 1.412 → 1.968", "Zr3–O2 2.912 → 2.465", "O1–Zr2 2.695 → 2.530", "O6–W1 1.961 → 2.096", "O1–W1 2.081 → 1.947", "O7–W1 1.963 → 2.043"], "columns": "atom | place at x = 0, in Å from the defect's middle | move to x = 1, in Å | moments at x = 0 and 1, in μB | Bader charges likewise", "nearest_atoms": ["O1 | -0.49 -0.51 -0.76 | -0.04 0.21 -0.09 | 0.00 0.57 | -0.64 -0.88", "W1 | 0.49 0.51 0.76 | -0.09 -0.17 -0.03 | 0.00 -0.01 | 3.23 3.24", "O2 | -0.66 -1.06 0.52 | 0.19 -0.30 0.27 | 0.00 0.34 | -0.66 -1.03", "O3 | -0.93 1.46 1.59 | -0.03 -0.07 -0.04 | 0.00 0.00 | -1.27 -1.28", "O4 | 0.81 -0.45 2.40 | 0.01 0.02 0.08 | 0.00 0.01 | -1.25 -1.26", "O5 | 1.95 -0.48 -0.01 | 0.04 -0.01 0.00 | 0.00 0.00 | -1.27 -1.29", "O6 | 1.60 1.75 1.80 | -0.04 -0.01 -0.02 | 0.00 0.00 | -1.31 -1.34", "O7 | 1.14 1.76 -0.60 | -0.05 -0.07 -0.03 | 0.00 0.01 | -1.31 -1.32", "Zr1 | -0.05 -2.23 -2.16 | -0.01 0.05 0.05 | 0.00 0.00 | 2.73 2.74", "O8 | 0.86 -0.55 -2.84 | 0.03 -0.02 -0.04 | 0.00 0.02 | -1.34 -1.34", "O9 | -1.82 -1.19 -2.82 | -0.01 0.00 0.00 | 0.00 0.00 | -1.36 -1.36", "O10 | -1.61 1.78 -0.89 | -0.08 0.11 -0.06 | 0.00 0.01 | -1.32 -1.30", "Zr2 | -2.69 0.47 -1.98 | 0.01 0.00 0.02 | 0.00 0.01 | 2.75 2.75", "Zr3 | -0.15 -2.26 3.13 | -0.01 0.02 -0.05 | 0.00 0.02 | 2.76 2.75"]}, "curves_in_HSE06": {"columns": "x | Q in u½Å | the cell's energy in eV above its own minimum, of W_Hf–O_i(+2) | of W_Hf–O_i(+1). Brackets mark a point that the curve leaves out, as one charge's electrons are changing their state there or before it, and a dash one that wasn't obtained.", "points": ["-0.63 | -2.56 | 2.614 | (4.410)", "-0.48 | -1.95 | 1.422 | (3.083)", "-0.33 | -1.34 | 0.624 | (2.169)", "-0.19 | -0.78 | 0.196 | (1.647)", "0.00 | 0.00 | 0.000 | (1.339)", "0.25 | 1.02 | 0.258 | (1.466)", "0.50 | 2.03 | 0.881 | 0.889", "0.75 | 3.05 | 1.654 | 0.203", "1.00 | 4.06 | 2.393 | 0.000", "1.20 | 4.89 | 2.896 | 0.112", "1.48 | 6.01 | (3.457) | 0.557", "1.79 | 7.26 | (4.096) | 1.370", "2.12 | 8.61 | – | 2.665"]}, "host_crystal": {"primitive_cell_Å": ["0.0000 5.0511 0.0000", "-0.0077 0.0000 5.0781", "5.2654 0.0000 -0.0080"], "supercell_matrix": [[-2, 1, -1], [1, -2, -1], [-1, -2, 1]], "nearest_image_Å": 12.5, "means_over_directions_in_r²SCAN": {"optical_permittivity": 4.88, "static_permittivity": 23.6, "mean_longitudinal_optical_phonon_meV": 83}, "masses_of_one_band_and_valley_in_HSE06": {"electron": {"density_of_states": 1.8, "harmonic_mean": 1.8}, "hole": {"density_of_states": 2.5, "harmonic_mean": 1.7}}}, "notes_on_the_results": {"notes_with_values_in_HSE06_unless_they_name_another_method": ["This W_Hf–O_i(+2) lies 0.36 eV above the lowest that was found at that charge, and so is metastable. The level between the two charges' lowest states is at 2.47 eV from the valence band's edge.", "At the other charge's structure W_Hf–O_i(+2) has a lower electronic state than the one whose values are given: by 0.15 eV in HSE06 (net spin 2 μB), 0.27 eV in DD-r²SCAN (net spin 2 μB), 0.37 eV in HISS (net spin 0 μB) and 0.18 eV in r²SCAN (net spin 2 μB).", "W_Hf–O_i(+1) is never the lowest charge (a negative U), by at least 0.59 eV: +2 and 0 are equal at 1.88 eV from the valence band's edge.", "In HSE06, DD-r²SCAN, HISS and r²SCAN the carrier changes its orbital on the defect between the minima. The curves keep to one orbital, so barriers beyond that change are less sure."]}, "run_times": ["HSE06 relaxation and search for lower electronic states in our DFT code, 4 runs (145 atoms): 29 to 68 s each on one H100.", "HSE06 in our DFT code: both charges' relaxations, the points of both curves, and the searches for lower electronic states (145 atoms): 251 s on one H100.", "HSE06 relaxation of the perfect supercell, and band edges in the primitive cell, in our DFT code (144 atoms): 24 s on one H200.", "HSE06 electron–phonon couplings with the band edges in our DFT code (145 atoms): 62 s on one H100.", "DD-r²SCAN in our DFT code: both charges' relaxations, the points of both curves, and the searches for lower electronic states (145 atoms): 317 s on one H100.", "DD-r²SCAN relaxation of the perfect supercell, and band edges in the primitive cell, in our DFT code (144 atoms): 24 s on one H200.", "HISS in our DFT code: both charges' relaxations, the points of both curves, and the searches for lower electronic states (145 atoms): 343 s on one H100.", "HISS relaxation of the perfect supercell, and band edges in the primitive cell, in our DFT code (144 atoms): 34 s on one H200.", "r²SCAN in our DFT code: both charges' relaxations, the points of both curves, and the searches for lower electronic states (145 atoms): 2,312 s on 32 vCPUs (Intel Xeon Platinum 8259CL).", "r²SCAN relaxation of the perfect supercell, and band edges in the primitive cell, in our DFT code (144 atoms): 17 s on 32 vCPUs (AMD EPYC)."]}